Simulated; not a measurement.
{"formula": "LiRh3Si2", "space_group": "P-3m1", "property": "relaxed structure and formation energy", "method": {"name": "r²SCAN", "program": "dft", "known_error": "On alloys and other crystals with few anions or none in our tests, it missed measured formation enthalpies by 0.05 eV per atom and volumes by 1.5% on average. Its competing phases and elements may have used any of our builds. Put on one zero, their energies agreed within 0.13 meV per atom in nine of ten, but about one magnetic run in fifty ended in another state."}, "notes": ["A learned potential took the relaxation's first steps, and DFT finished it. No distortion of lower symmetry was looked for, except any that an order of spins or orbitals brings, so the crystal may be unstable against one.", "The hull is built from a list of measured and predicted phases of these elements, in the same method. Most of those were relaxed by a learned potential and then loosely by DFT, which in a few left the potential's cell as it was.", "In our tests the cohesive energies of 22 transition metals missed by 0.4 eV per atom on average, and a compound carries its elements' errors in proportion.", "The states at the Fermi level are averaged over about 0.1 eV.", "A label such as Rh1 counts that element's sites, in the structure's order.", "The formation energy is relative to bcc Li, fcc Rh and diamond Si.", "Our list of phases has no other structure of this formula, so none was compared."], "values": {"formation_energy_eV_per_atom": -0.872, "energy_above_hull_meV_per_atom": 0, "cohesive_energy_eV_per_atom": 5.41, "band_gap_eV": 0.0, "states_at_fermi_level_per_eV_per_atom": 0.25, "unenhanced_sommerfeld_coefficient_mJ_per_K2_per_mol_of_atoms": 0.58, "density_g_per_cm3": 8.46, "volume_Å3_per_atom": 12.17, "magnetic_order": "none", "dimensions_of_bonding": 3, "is_polar": false, "nearest_neighbours_Å": {"Rh–Si": 2.44, "Li–Rh": 2.53}, "neighbours": {"Li": "8 Rh at 2.53 Å and 6 Si at 2.82 Å", "Rh1": "2 Li at 2.53 Å, 6 Si at 2.55 Å and 6 Rh at 2.85 Å", "Rh2": "5 Si (3 at 2.44, 1 at 2.48 and 1 at 2.58 Å), 3 Li at 2.53 Å and 6 Rh (3 at 2.85 and 3 at 3.00 Å)", "Si": "8 Rh at 2.44 to 2.58 Å and 3 Li at 2.82 Å"}, "shortest_distances_of_other_pairs_Å": {"Si–Si": 3.06}, "lowest_mixture_of_other_formulas": [{"formula": "LiRh2Si", "space_group": "Fm-3m", "share_of_atoms": 0.667, "formation_energy_eV_per_atom": -0.879, "structure_is_from": "the Materials Project"}, {"formula": "RhSi", "space_group": "Pnma", "share_of_atoms": 0.333, "formation_energy_eV_per_atom": -0.846, "structure_is_from": "the Materials Project"}], "energy_above_that_mixture_meV_per_atom": -4}, "structure": {"cell": {"a": 4.08, "c": 5.065}, "sites": [["Li", "1a", 0, 0, 0], ["Rh", "1b", 0, 0, 0.5], ["Rh", "2d", "1/3", "2/3", 0.1831], ["Si", "2d", "1/3", "2/3", 0.6933]], "relaxed_in": "r²SCAN", "before_relaxation": {"source": "a guess, made by putting other elements into another crystal's structure, and relaxing or resizing it with learned potentials", "space_group": "P-3m1", "cell": {"a": 4.081, "c": 5.055}, "sites": [["Li", "1a", 0, 0, 0], ["Rh", "1b", 0, 0, 0.5], ["Rh", "2d", "1/3", "2/3", 0.1832], ["Si", "2d", "1/3", "2/3", 0.6925]]}}, "notes_on_the_results": {"notes": ["The relaxed crystal is itself among the listed phases, one built by analogy with a form of LiZr₂Rh₃.", "No lower state came from starting with parallel spins.", "Its electrons could fill whole bands, but these overlap the next by at least 1.61 eV."]}, "run_times": {"relaxation_and_ground_state": ["The learned potential PET-MAD, first guess at the structure, which DFT may not use (6 atoms): 6 s on 4 vCPUs (AMD EPYC).", "r²SCAN single point, 5 runs (6 atoms): from 3 s (144 k-points, spin-polarised) to 6 s (1,152 k-points) on 4 vCPUs (AMD EPYC), summing to 22 s.", "r²SCAN relaxation (6 atoms, 486 k-points, 4 steps): 14 s on 4 vCPUs (Intel Xeon).", "r²SCAN single point with band energies (6 atoms, 800 k-points, bands at 359 k-points): 7 s on 4 vCPUs (AMD EPYC).", "Together these used 3.3 vCPU-minutes."]}}